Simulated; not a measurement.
{"formula": "Cd4ZnO5", "space_group": "I4", "property": "electric field gradients and quadrupole couplings", "method": {"name": "r²SCAN", "program": "dft", "known_error": "In our tests on 74 crystals, 83 quadrupole couplings of various elements lay typically 10% from the measured ones, and within 25% four times in five, though small ones can be far off."}, "notes": ["The gradients are for atoms at rest. Vzz is the tensor's principal value of largest size. A coupling is the size of eQVzz/h, for the isotope's tabulated quadrupole moment Q (Stone, IAEA, INDC(NDS)-0833, 2021). A site's number counts its element's sites in the structure's order.", "The remaining notes are on the crystal's structure and ground state.", "The gap of an oxide of Zn, Cd, In or tetravalent Sn in r²SCAN is often half the real one."], "caution": "Some of these results are doubtful; see the notes after them.", "values": {"sites": {"Cd": {"Vzz_1e21_V_per_m2": 4.7, "asymmetry": 0.96}, "Zn": {"Vzz_1e21_V_per_m2": 3.32, "asymmetry": 0.0, "Vzz_axis": "along c (towards a neighbouring O)", "isotope": "67Zn", "quadrupole_coupling_size_MHz": 9.78, "highest_NQR_line_MHz": 2.94}, "O1": {"Vzz_1e21_V_per_m2": -1.43, "asymmetry": 0.0, "isotope": "17O", "quadrupole_coupling_size_MHz": 0.885, "highest_NQR_line_MHz": 0.265}, "O2": {"Vzz_1e21_V_per_m2": 0.4, "asymmetry": 0.6, "isotope": "17O", "quadrupole_coupling_size_MHz": 0.247, "highest_NQR_line_MHz": 0.07}}}, "structure": {"cell": {"a": 7.285, "c": 4.677}, "sites": [["Cd", "8c", 0.0985, 0.2977, 0], ["Zn", "2a", 0, 0, 0.4823], ["O", "2a", 0, 0, 0.0239], ["O", "8c", 0.0885, 0.2823, 0.5037]], "relaxed_in": "r²SCAN", "starting_structure": "a calculated one from the Alexandria database"}, "ground_state": {"method": "r²SCAN", "program": "dft", "energy_above_hull_meV_per_atom": 51, "magnetic_order": "none"}, "notes_on_the_results": {"notes": ["Where the asymmetry is near 1, Vzz's sign and axis say little."]}, "run_times": {"this_property": ["r²SCAN single point with electric field gradients (10 atoms, 320 k-points): 8 s on 4 vCPUs (AMD EPYC)."]}}